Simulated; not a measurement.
{"formula": "SrYAlSe4", "space_group": "P2_1/m", "property": "orbital make-up of the electronic states", "method": {"name": "r²SCAN+rVV10, with Löwdin's projections of the states", "program": "our DFT code", "known_error": "In our tests on 61 crystals, our DFT code and VASP agreed within 0.05 eV on a centre and 1 point on a share nine times in ten, but another choice of orbitals often changes a share by 10 to 60% of itself, and typically moves a centre by 0.1 eV, or by 0.3 for an early metal's d and 0.7 for a metal's p."}, "notes": ["Our DFT code projects the states on free atoms' orbitals, made orthogonal by Löwdin's method, and our own script averages over energy, so counts and shares are approximate.", "A shell's centre is the mean energy of the middle 80% of its filled states, over all its element's atoms, and its marks are the means around their 10% and 90% points. Its count includes its share of the bonds, so a formally empty shell has one too.", "Energies are from the valence-band top, and states are counted down to −17 eV. A shell may have gaps between its marks, so its centre is a mean and needn't be a level. Weight in a distant band can pull a mark far out, and the centre too.", "The shares of the highest filled and the lowest empty state are means over any states that are degenerate with them. Those within 0.3 eV can differ, since a flatter band nearby can outweigh that state.", "The rest of the states lies in shells that aren't named, such as most elements' outer s, or in no orbital, as between the atoms. Most metals' empty p shells aren't projected on, so their neighbours' counts and shares take in part of that weight.", "The empty d shell of Sr is projected on for the shares, and not for the counts.", "The d shells of Sr and Y are wide enough to take in part of the neighbours' states, so their weight in the filled states can be too high.", "These states are calculated without spin–orbit coupling, which would split Se 4p.", "The remaining notes are on the crystal's structure and ground state.", "The gap in r²SCAN+rVV10 is typically 20 to 30% too narrow, by our tests."], "values": {"filled_shells": {"Y 4d": {"electrons_per_atom": 1.7, "centre_eV": null, "lower_mark_eV": null, "upper_mark_eV": -1.2}, "Al 3p": {"electrons_per_atom": 1.8, "centre_eV": null, "lower_mark_eV": null, "upper_mark_eV": -2.3}, "Se 4p": {"electrons_per_atom": 4.9, "centre_eV": -2.3, "lower_mark_eV": -4.3, "upper_mark_eV": -0.9}}, "shares_within_0.3_eV_of_the_valence_band_top_percent": {"Se 4p": 96, "Y 4d": 2, "Sr 4d": 1, "the rest": 2}, "shares_within_0.3_eV_of_the_conduction_band_bottom_percent": {"Y 4d": 57, "Sr 4d": 23, "Se 4p": 7, "Al 3p": 3, "the rest": 10}, "shares_of_the_highest_filled_state_percent": {"Se 4p": 96, "Y 4d": 2, "the rest": 1}, "shares_of_the_lowest_empty_state_percent": {"Y 4d": 56, "Sr 4d": 26, "Se 4p": 5, "Al 3p": 3, "the rest": 10}}, "structure": {"cell": {"a": 6.749, "b": 6.919, "c": 8.263, "beta": 107.14}, "sites": [["Sr", "2e", 0.2408, 0.25, 0.0582], ["Y", "2e", 0.2262, 0.25, 0.5558], ["Al", "2e", 0.7627, 0.25, 0.681], ["Se", "2e", 0.553, 0.25, 0.401], ["Se", "2e", 0.5646, 0.25, 0.87], ["Se", "4f", 0.0067, 0.5068, 0.7316]], "relaxed_in": "r²SCAN+rVV10", "starting_structure": "a calculated one from the Alexandria database"}, "ground_state": {"method": "r²SCAN+rVV10", "program": "our DFT code", "energy_above_hull_meV_per_atom": 72, "magnetic_order": "none"}, "notes_on_the_results": {"notes": ["Part of Y 4d lies far down, among the s bands, which pull its lower mark down to −11.0 eV, and can pull its centre too, which comes out at −3.21 eV, so neither is given as a value.", "Part of Al 3p lies far down, among the s bands, which pull its lower mark down to −12.5 eV, and can pull its centre too, which comes out at −6.33 eV, so neither is given as a value."]}, "run_times": {"this_property": ["Our DFT code, r²SCAN+rVV10 single point with density of states, 2 runs (14 atoms, 4×4×4 k-mesh, 504-point k-mesh for the density of states): 42 to 55 s each on 16 vCPUs (AMD EPYC).", "Of these, the runs added for the analysis of the shells (methods run: r²SCAN+rVV10) used 15 vCPU-minutes.", "Of these, the runs added for the analysis of the band edges (methods run: r²SCAN+rVV10) used 11 vCPU-minutes.", "A calculation may also rest on runs that weren't added for it."]}}